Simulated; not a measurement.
{"formula": "GdSeF", "space_group": "P4/nmm", "property": "effective masses", "method": {"name": "r²SCAN without spin–orbit coupling or phonons, as the bare bands' conductivity masses, averaged over each edge's carriers at 300 K", "program": "The DFT code and BoltzTraP2 26.3.1", "known_error": "We have no test on magnets, whose masses depend strongly on the functional."}, "notes": ["A carrier's mass is the harmonic mean over directions.", "The distance to the next band is the least at one k-point, among the states within 0.1 eV of the edge.", "Spin–orbit coupling on its heavy atoms can change the masses markedly.", "The moments are held in their order, which a real crystal may have lost at 300 K. Another order, even of nearly the same energy, can halve or double a heavy mass.", "The remaining notes are on the crystal's structure and ground state.", "The gap in r²SCAN is typically 20 to 30% too narrow, by our tests.", "r²SCAN can choose the wrong magnetic order, or give one to a crystal that really has none."], "caution": "The crystal's structure or ground state is in some doubt; see the notes after the results.", "values": {"electron_mass_mₑ": 0.49, "electron_masses_by_direction_mₑ": {"in the ab plane": 0.38, "along c": 1.2}, "electron_density_of_states_mass_mₑ": 0.54, "effective_density_of_conduction_states_at_300_K_per_cm3": 1e+19, "distance_to_the_next_conduction_band_of_its_spin_eV": 0.57, "hole_mass_mₑ": 0.63, "hole_masses_by_direction_mₑ": {"in the ab plane": 0.44, "along c": 6.9}, "hole_density_of_states_mass_mₑ": 1.5, "effective_density_of_valence_states_at_300_K_per_cm3": 4.6e+19, "distance_to_the_next_valence_band_of_its_spin_eV": 0.0}, "structure": {"origin_choice": 2, "cell": {"a": 3.933, "c": 7.102}, "sites": [["Gd", "2c", 0.25, 0.25, 0.2167], ["Se", "2c", 0.25, 0.25, 0.6458], ["F", "2a", 0.75, 0.25, 0]], "relaxed_in": "r²SCAN", "starting_structure": "a calculated one, made by putting other elements into a structure from the Materials Project or the Crystallography Open Database and relaxing it with the learned potential PET-OMat"}, "ground_state": {"method": "r²SCAN", "program": "dft", "energy_above_hull_meV_per_atom": 0, "magnetic_order": "antiferromagnetic"}, "notes_on_the_results": {"notes": ["The magnetic cell is twice as large as the crystal's primitive cell. That folds the bands, so the next band can be the same one, brought from another wavevector.", "The remaining notes are on the crystal's structure and ground state.", "Learned potentials relaxed some other structures of this formula and put them higher, and DFT didn't calculate them, so one may still be lower."]}, "run_times": {"this_property": ["r²SCAN single point with band energies, 6 runs (12 atoms, 250 k-points, spin-polarised): from 13 s (bands at 1 k-point) to 37 s (bands at 283 k-points) on 16 vCPUs, summing to 2.6 min.", "BoltzTraP2, band interpolation and Boltzmann transport (12 atoms, 10 bands, 600 irreducible k-points): 7 s on 4 vCPUs (AMD EPYC).", "Together these used 42 vCPU-minutes."]}}